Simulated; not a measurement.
{"formula": "K2UPu2Se6", "space_group": "C2/m", "property": "magnetic ordering temperature, exchange couplings and magnons", "method": {"name": "r²SCAN linear response, with a classical Monte Carlo", "program": "The DFT code and UppASD 6.0.2", "known_error": "Our tests had too few crystals with such spins to give its error."}, "notes": ["These values belong to the calculated collinear order, which may well not be the real one, and another order would have others.", "Because of the f moments of Pu and U, none of the figures below is given as a value.", "The spins are turned slightly, with all the electrons free to relax, and the energy is mapped on E = −Σ J e·e over pairs of unit vectors, so a positive J favours parallel spins.", "The response is on a k-mesh of 84 points, with 122 empty bands and a smearing of 0.05 eV.", "The Curie–Weiss temperature is much rougher than an ordering temperature, and can have the wrong sign where couplings compete.", "The remaining notes are on the crystal's structure and ground state.", "A partly filled 5f shell has several states in r²SCAN, and a calculation can end in one that is up to 0.1 eV per atom above the lowest, with another gap and another ranking of the magnetic orders.", "The ground state's moments on uranium and plutonium are the spins alone, without the orbital moments that spin–orbit coupling brings. The real moments on uranium and plutonium, and their order, may be quite different, or they may vanish.", "r²SCAN puts the filled 5f levels of uranium and plutonium too high and the empty ones too low, so the real gap may be much wider than r²SCAN's.", "The ground state's two gaps alone don't show whether spin–orbit coupling has inverted the bands.", "r²SCAN+rVV10 can choose the wrong magnetic order, or give one to a crystal that really has none."], "caution": "Some of these results are doubtful; see the notes after them.", "values": {"curie_temperature_K": null}, "structure": {"cell": {"a": 7.361, "b": 12.685, "c": 7.985, "beta": 108.02}, "sites": [["K", "4g", 0, 0.1688, 0], ["U", "2c", 0, 0, 0.5], ["Pu", "4h", 0, 0.333, 0.5], ["Se", "4i", 0.2543, 0, 0.2966], ["Se", "8j", 0.2317, 0.1643, 0.7052]], "relaxed_in": "r²SCAN+rVV10", "starting_structure": "a calculated one from the Alexandria database"}, "ground_state": {"method": "r²SCAN+rVV10", "program": "dft", "energy_above_hull_meV_per_atom": 18, "magnetic_order": "ferromagnetic", "kind_of_order_is_decided_in_this_method": false}, "notes_on_the_results": {"notes": ["In this calculation it is an insulator, with a gap of 0.43 eV. That is judged on a k-mesh, between whose points so narrow a gap may close. Its spins are U 2.06 and Pu 4.98 μB, with what they induce around them. Spin–orbit coupling is left out, and the functional describes the f moments of Pu and U badly, so what follows may be far from the truth.", "The chief couplings in meV, each with the first atom's number of such neighbours: U–Pu +10.3 (2 at 4.22 Å), +7.9 (4 at 4.25 Å), −0.02 (4 at 9.03 Å); Pu–Pu +5.4 (1 at 4.24 Å), +1.6 (2 at 4.24 Å).", "All of one atom's couplings add up to: U +52.1, Pu +35.0 meV. The model fades them out between 7 and 14 Å, and each sum is of the faded ones, though the chief couplings are given whole.", "In the model this order is stable against every small turn, so no spiral, canting or other order lies lower.", "In a classical Monte Carlo (UppASD) it orders at 74 K, against 161 K in mean field. In one direction its order has next to no stiffness, since its layers or chains are hardly coupled or since couplings cancel, and a lone layer or chain of such spins never quite orders. So the Monte Carlo's figure is only an estimate: the temperature at which the order spreads across the finite sample that was simulated, or across one of its layers. Whether and where the real crystal orders would depend on its anisotropy and on quantum fluctuations, which are left out. The Curie–Weiss temperature is +108 K for these classical spins.", "Magnons, by UppASD's linear spin-wave theory without anisotropy: their band is 63 meV wide, and the stiffness D of ħω = Dq² is 10 meV Å², the geometric mean of three principal values that run from 0.12 to 100. That is an exchange stiffness A of 0.14 pJ/m.", "With the same couplings, quantum spins that all had one S would have mean-field and Curie–Weiss temperatures (S + 1)/S times as large as these classical ones. But the model's moments differ in size, and if the real spins do too, no such factor holds.", "The remaining notes are on the crystal's structure and ground state.", "The magnetic order is undecided, since the states that were compared may fill their orbitals differently.", "An earlier run with moments ended about 17 meV per atom below the ground state that is given, in a state of the electrons that the final runs didn't find again. So the crystal's energy is probably too high by about that, and the differences between its magnetic orders are in doubt."]}, "run_times": {"this_property": ["r²SCAN single point (11 atoms, 45 k-points, spin-polarised, light settings): 1.9 min on 4 vCPUs (Intel Xeon).", "r²SCAN single point with exchange couplings (11 atoms, 84 k-points, spin-polarised): 21 min on 16 vCPUs (Intel Xeon).", "UppASD, classical Heisenberg Monte Carlo temperature scan with the model's ground state and spin waves (3 spins and 135 couplings per cell, supercells of some thousands of spins): 35 s on 16 vCPUs (AMD EPYC).", "Together these used 5.8 vCPU-hours."]}}